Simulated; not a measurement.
{"material": "V₃B₂ on diamond(111)", "family": "contacts to diamond", "design": {"semiconductor": "diamond", "face": "(111)", "contact": "V3B2", "termination": null}, "name": "V₃B₂ on diamond(111)", "semiconductor": "diamond", "semiconductor_face": "(111)", "contact": "V3B2", "contact_structure": "relaxed from COD 1510850", "contact_space_group": "P4/mbm", "spin": "none, so any magnetic order is left out", "terminating_element": null, "segregated_element": null, "method": "Periodic cells of alternating semiconductor and contact, each with two interfaces and its own orientation of the contact, which takes the strain. The learned potential PET-MAD chose each cell's endings and arrangement. Our DFT code then relaxed all but the semiconductor's middle in r²SCAN (PAW, 480 eV). A barrier joins r²SCAN's Fermi level to the bulk's HSE06 band edges through the electrostatic potential in that middle, with spin–orbit coupling in the valence edge. It and the interface energy are means of the cell's two interfaces. The interface energy is against the bulk semiconductor and the strained contact, whose strain energy is the learned potential's, at the chemical potentials given, which are in the middle of any range that is left free, and against the pure element for any added atoms. That with no reservoir has each cell at the potentials that favour it least, of those that the two crystals allow. A relaxation has settled once its forces are under 0.12 eV/Å and the next step promises under 0.03 eV, or once they are under 0.35 eV/Å and two steps have gained under 0.03 eV.", "check_against_measurements": {"summary": "This method failed its comparison with measurements on such contacts. Against published hole barriers of 38 contacts on bare or terminated diamond, it was 0.62 eV off (root mean square), and 0.31 eV too high on average. The difference between two contacts or terminations was 0.66 eV off, which ties with the 0.67 eV of predicting none. Compounds and interface energies are unchecked. That comparison came before terminated faces were made to keep their order, and a rerun of most of those cases was no better. The calculated gap is 5.30 eV, against a measured 5.47 (as quoted by Baumann and Nemanich, Journal of Applied Physics 83, 2072, 1998). So these values are this method's, and aren't known to be a real contact's.", "properties": {}}, "notes": ["with one cell, the barrier is that of the arrangement found, and another search could give a different one", "every interface is clean and at 0 K; the search lets the outer 3 to 4 Å of each crystal mix, which for a reactive metal can take up most or all of the contact, as that may be only 11 Å thick", "the search is short and can miss the lowest arrangement, and the barriers have no image lowering or band bending", "the k-mesh is shifted to leave out the zone's centre, so states at a band's very edge aren't sampled; a negative barrier means that the Fermi level lies in the band, and its size is rough", "VASP supplied the band edges' small steps from the k-mesh to the true extrema, and the spin–orbit shift"], "electron_barrier_eV": 3.86, "hole_barrier_eV": 1.44, "hse06_band_gap_eV": 5.3, "interface_energy_J_per_m2": 4.28, "interface_energy_with_no_reservoir_J_per_m2": 4.86, "values_are": "means over the cells", "cells_without_a_result": 0, "barrier_standard_error_eV": 0.14, "barrier_standard_error_is": "from the 0.14 eV by which such a contact's cells usually scatter", "chemical_potentials_against_the_elements_eV": {"C": 0.0, "V": -0.66, "B": -0.99}, "cells": [{"contact_face": "(100)", "contact_strains_percent": [6.8, -0.0], "area_angstrom2": 54.9, "formula": "C181B30V51", "electron_barrier_eV": 3.86, "hole_barrier_eV": 1.44, "interface_energy_J_per_m2": 4.28, "rough_electron_barriers_at_the_semiconductors_upper_and_lower_faces_from_the_field_in_its_middle_eV": [3.93, 3.78], "k_mesh": [4, 4, 1], "largest_force_eV_per_angstrom": 0.332, "relaxation_settled": true, "thickest_mixed_layer_angstrom": 0.1, "contact_atoms": 81, "contact_atoms_over_3.6_angstrom_from_the_semiconductors": 54, "structure_from_the_learned_potential": {"lattice_angstrom": [[-1.259, 6.541, 0.0], [-7.553, -4.361, 0.0], [-2.993, -5.069, 34.615]], "species": ["V", "V", "V", "B", "B", "B", "V", "V", "V", "B", "B", "B", "V", "V", "V", "V", "V", "V", "C", "C", "C", "C", "C", "C", "C", "C", "C", "C", "C", "C", "C", "C", "C", "C", "C", "C", "C", "C", "C", "C", "C", "C", "C", "C", "C", "C", "C", "C", "C", "C", "C", "C", "C", "C", "C", "C", "C", "C", "C", "C", "C", "C", "C", "C", "C", "C", "C", "C", "C", "C", "C", "C", "C", "C", "C", "C", "C", "C", "C", "C", "C", "C", "C", "C", "C", "C", "C", "C", "C", "C", "C", "C", "C", "C", "C", "C", "C", "C", "C", "C", "C", "C", "C", "C", "C", "C", "C", "C", "C", "C", "C", "C", "C", "C", "C", "C", "C", "C", "C", "C", "C", "C", "C", "C", "C", "C", "C", "C", "C", "C", "C", "C", "C", "C", "C", "C", "C", "C", "C", "C", "C", "C", "C", "C", "C", "C", "C", "C", "C", "C", "C", "C", "C", "C", "C", "C", "C", "C", "C", "C", "C", "C", "C", "C", "C", "C", "C", "C", "C", "C", "C", "C", "C", "C", "C", "C", "C", "C", "C", "C", "C", "C", "C", "C", "C", "C", "C", "C", "C", "C", "C", "C", "C", "C", "C", "C", "C", "C", "V", "C", "V", "V", "V", "V", "V", "B", "B", "B", "V", "V", "V", "B", "B", "B", "V", "V", "V", "V", "V", "V", "B", "B", "B", "V", "V", "V", "B", "B", "B", "V", "V", "V", "V", "V", "V", "B", "B", "B", "V", "V", "V", "B", "B", "B", "V", "V", "V", "V", "V", "V", "B", "B", "B", "V", "V", "V", "B", "B", "B", "V", "V", "V"], "cartesian_positions_angstrom": [[-4.679, 1.707, -12.725], [-7.633, 2.415, -12.716], [-1.753, 0.948, -12.687], [-2.748, 2.973, -12.204], [-5.683, 3.744, -12.204], [-7.386, -2.131, -12.196], [-6.698, 0.112, -11.674], [-3.815, -0.59, -11.645], [-2.063, 5.196, -11.612], [-6.054, 2.424, -11.175], [-3.125, 1.632, -11.133], [-0.218, 0.872, -11.106], [-5.924, -2.262, -10.459], [-1.239, 2.839, -10.455], [-4.068, 3.558, -10.412], [-7.716, 1.563, -10.081], [-4.956, 0.982, -10.055], [-2.083, -0.001, -10.037], [-7.547, -1.476, -8.521], [-2.506, 2.915, -8.514], [-2.525, -1.454, -8.499], [-5.052, -1.454, -8.494], [-5.01, 2.893, -8.485], [-6.29, -3.615, -8.466], [-1.249, 5.101, -8.471], [-6.305, 0.744, -8.444], [-3.746, 0.706, -8.415], [-1.251, 0.767, -8.389], [-3.758, 3.638, -8.045], [-1.248, 3.639, -8.04], [-6.309, -0.728, -8.022], [-6.285, 3.636, -8.022], [-3.784, -0.749, -7.998], [-2.508, 5.818, -7.992], [-7.545, -2.902, -7.985], [-2.513, 1.472, -7.963], [-5.022, 1.467, -7.96], [-7.546, 1.469, -7.954], [-3.778, 3.635, -6.433], [-1.254, 3.634, -6.426], [-6.3, -0.733, -6.435], [-7.547, -2.895, -6.42], [-6.288, 3.637, -6.432], [-3.78, -0.732, -6.419], [-2.525, 5.817, -6.415], [-2.524, 1.463, -6.403], [-5.034, 1.451, -6.411], [-7.56, 1.466, -6.404], [-2.522, 4.359, -5.927], [-7.548, -0.0, -5.909], [-2.519, 0.001, -5.915], [-6.287, -2.179, -5.913], [-3.778, 2.186, -5.906], [-5.043, -0.006, -5.916], [-1.259, 2.186, -5.91], [-7.562, -4.348, -5.902], [-6.292, 2.188, -5.911], [-5.038, 4.36, -5.913], [-6.289, -2.183, -4.366], [-1.26, 2.184, -4.366], [-5.031, 0.003, -4.374], [-3.783, 2.182, -4.367], [-2.516, 0.003, -4.372], [-7.552, -0.002, -4.36], [-2.518, 4.358, -4.374], [-8.816, 2.182, -4.363], [-6.291, 2.18, -4.369], [-5.032, 4.358, -4.368], [-5.029, -1.449, -3.856], [-6.291, 0.726, -3.856], [-2.518, -1.453, -3.858], [-3.773, 0.728, -3.854], [-5.036, 2.91, -3.853], [-1.258, 0.73, -3.853], [-2.524, 2.906, -3.853], [-6.292, -3.64, -3.85], [-7.552, -1.454, -3.853], [-1.26, 5.087, -3.858], [-5.036, -1.454, -2.313], [-6.294, 0.727, -2.313], [-2.518, -1.454, -2.313], [-3.777, 0.727, -2.313], [-5.036, 2.907, -2.313], [-1.259, 0.727, -2.313], [-2.518, 2.907, -2.313], [-6.294, -3.634, -2.313], [-7.553, -1.454, -2.313], [-1.259, 5.088, -2.313], [-3.777, -0.727, -1.799], [-5.036, 1.454, -1.799], [-1.259, -0.727, -1.799], [-2.518, 1.454, -1.799], [-3.777, 3.634, -1.799], [-7.553, -2.907, -1.799], [-1.259, 3.634, -1.799], [-5.036, -2.907, -1.799], [-6.294, -0.727, -1.799], [-7.553, 1.454, -1.799], [-3.777, -0.727, -0.257], [-5.036, 1.454, -0.257], [-1.259, -0.727, -0.257], [-2.518, 1.454, -0.257], [-3.777, 3.634, -0.257], [-7.553, -2.907, -0.257], [-1.259, 3.634, -0.257], [-5.036, -2.907, -0.257], [-6.294, -0.727, -0.257], [-7.553, 1.454, -0.257], [-2.518, 0.0, 0.257], [-3.777, 2.18, 0.257], [-7.553, -4.361, 0.257], [-1.259, 2.18, 0.257], [-2.518, 4.361, 0.257], [-6.294, -2.18, 0.257], [-7.553, 0.0, 0.257], [-3.777, -2.18, 0.257], [-5.036, 0.0, 0.257], [-6.294, 2.18, 0.257], [-2.518, 0.0, 1.799], [-3.777, 2.18, 1.799], [-7.553, -4.361, 1.799], [-1.259, 2.18, 1.799], [-2.518, 4.361, 1.799], [-6.294, -2.18, 1.799], [-7.553, 0.0, 1.799], [-3.777, -2.18, 1.799], [-5.036, 0.0, 1.799], [-6.294, 2.18, 1.799], [-1.259, 0.727, 2.313], [-2.518, 2.907, 2.313], [-6.294, -3.634, 2.313], [-7.553, -1.454, 2.313], [-1.259, 5.088, 2.313], [-5.036, -1.454, 2.313], [-6.294, 0.727, 2.313], [-2.518, -1.454, 2.313], [-3.777, 0.727, 2.313], [-5.036, 2.907, 2.313], [-1.26, 0.726, 3.852], [-2.511, 2.903, 3.85], [-6.283, -3.637, 3.854], [-7.552, -1.458, 3.853], [-1.258, 5.086, 3.858], [-5.032, -1.459, 3.854], [-6.298, 0.726, 3.858], [-2.521, -1.454, 3.855], [-3.78, 0.726, 3.856], [-5.031, 2.901, 3.853], [-6.291, -0.732, 4.362], [-7.553, -2.914, 4.365], [-1.252, 3.628, 4.361], [-2.52, 5.812, 4.359], [-7.555, 1.452, 4.367], [-3.771, 3.629, 4.358], [-5.039, 1.454, 4.364], [-3.775, -0.728, 4.366], [-6.282, 3.63, 4.363], [-2.522, 1.452, 4.37], [-7.551, -2.916, 5.904], [-6.292, -0.737, 5.898], [-5.042, 1.457, 5.91], [-3.764, -0.722, 5.905], [-3.778, 3.622, 5.905], [-5.042, -2.911, 5.899], [-2.511, 5.82, 5.904], [-1.251, 3.629, 5.902], [-7.542, 1.443, 5.913], [-2.516, 1.459, 5.914], [-5.038, 0.006, 6.396], [-3.779, -2.182, 6.392], [-6.295, -2.191, 6.391], [-7.534, -0.012, 6.409], [-2.517, 4.356, 6.397], [-1.258, 2.175, 6.417], [-2.506, 0.013, 6.425], [-6.297, 2.19, 6.42], [-8.797, 2.18, 6.42], [-3.787, 2.17, 6.436], [-5.045, 0.006, 7.94], [-3.79, -2.192, 7.938], [-6.303, -2.205, 7.946], [-2.527, 4.335, 7.949], [-2.485, -0.006, 7.987], [-7.557, -0.002, 7.988], [-1.262, 2.171, 8.002], [-8.809, 2.174, 8.018], [-6.31, 2.188, 8.027], [-3.788, 2.18, 8.049], [-5.071, -1.439, 8.373], [-7.549, -1.502, 8.429], [-2.513, -1.462, 8.426], [-1.266, 5.067, 8.444], [-6.281, 0.742, 8.469], [-1.241, 0.728, 8.485], [-2.525, 2.903, 8.501], [-6.298, -3.644, 8.505], [-5.069, 2.927, 8.504], [-3.762, 0.674, 8.533], [-3.92, -1.729, 10.008], [-3.784, 0.294, 10.039], [-6.81, -0.513, 10.069], [-2.386, 4.446, 10.084], [-7.588, -3.201, 10.453], [-6.113, 2.438, 10.483], [-2.946, 1.961, 10.685], [-5.728, -2.088, 11.175], [-1.067, 3.07, 11.188], [-4.036, 3.709, 11.308], [-2.228, -0.505, 11.61], [-5.035, 0.143, 11.645], [-8.053, 0.902, 11.664], [-6.132, -3.413, 12.252], [-1.464, 1.702, 12.261], [-4.454, 2.373, 12.309], [-7.096, -1.369, 12.751], [-4.188, -2.117, 12.772], [-2.462, 3.738, 12.795], [-0.4, 0.092, 13.447], [-3.336, 0.811, 13.473], [-6.28, 1.546, 13.458], [-2.329, -1.185, 13.872], [-5.271, -0.467, 13.88], [-8.197, 0.264, 13.889], [-1.304, 2.336, 14.512], [-4.248, 3.062, 14.522], [-5.933, -2.756, 14.512], [-1.967, 0.078, 15.127], [-4.911, 0.803, 15.13], [-7.846, 1.535, 15.128], [-2.228, 4.6, 15.542], [-3.907, -1.216, 15.541], [-6.842, -0.489, 15.542], [-7.683, -3.397, 16.302], [-3.068, 1.691, 16.303], [-6.006, 2.417, 16.303], [-4.067, 3.715, 16.711], [-5.746, -2.102, 16.71], [-1.13, 2.988, 16.71], [-2.151, -0.559, 17.332], [-5.088, 0.167, 17.335], [-8.024, 0.894, 17.334], [-1.494, 1.711, 17.956], [-4.431, 2.438, 17.959], [-6.109, -3.377, 17.958], [-2.491, 3.735, 18.367], [-4.172, -2.08, 18.367], [-7.107, -1.352, 18.369], [-0.395, 0.098, 19.12], [-3.335, 0.824, 19.123], [-6.27, 1.549, 19.128], [-2.336, -1.196, 19.534], [-5.272, -0.47, 19.54], [-8.206, 0.258, 19.54], [-1.31, 2.365, 20.152], [-4.251, 3.085, 20.159], [-5.922, -2.728, 20.157], [-1.97, 0.083, 20.768], [-4.909, 0.796, 20.785], [-7.844, 1.531, 20.778], [-2.234, 4.6, 21.204], [-3.911, -1.225, 21.213], [-6.842, -0.483, 21.224]]}, "structure_relaxed_in_r2scan": {"lattice_angstrom": [[-1.259, 6.541, 0.0], [-7.553, -4.361, 0.0], [-2.93, -5.035, 34.613]], "species": ["V", "V", "V", "B", "B", "B", "V", "V", "V", "B", "B", "B", "V", "V", "V", "V", "V", "V", "C", "C", "C", "C", "C", "C", "C", "C", "C", "C", "C", "C", "C", "C", "C", "C", "C", "C", "C", "C", "C", "C", "C", "C", "C", "C", "C", "C", "C", "C", "C", "C", "C", "C", "C", "C", "C", "C", "C", "C", "C", "C", "C", "C", "C", "C", "C", "C", "C", "C", "C", "C", "C", "C", "C", "C", "C", "C", "C", "C", "C", "C", "C", "C", "C", "C", "C", "C", "C", "C", "C", "C", "C", "C", "C", "C", "C", "C", "C", "C", "C", "C", "C", "C", "C", "C", "C", "C", "C", "C", "C", "C", "C", "C", "C", "C", "C", "C", "C", "C", "C", "C", "C", "C", "C", "C", "C", "C", "C", "C", "C", "C", "C", "C", "C", "C", "C", "C", "C", "C", "C", "C", "C", "C", "C", "C", "C", "C", "C", "C", "C", "C", "C", "C", "C", "C", "C", "C", "C", "C", "C", "C", "C", "C", "C", "C", "C", "C", "C", "C", "C", "C", "C", "C", "C", "C", "C", "C", "C", "C", "C", "C", "C", "C", "C", "C", "C", "C", "C", "C", "C", "C", "C", "C", "C", "C", "C", "C", "C", "C", "V", "C", "V", "V", "V", "V", "V", "B", "B", "B", "V", "V", "V", "B", "B", "B", "V", "V", "V", "V", "V", "V", "B", "B", "B", "V", "V", "V", "B", "B", "B", "V", "V", "V", "V", "V", "V", "B", "B", "B", "V", "V", "V", "B", "B", "B", "V", "V", "V", "V", "V", "V", "B", "B", "B", "V", "V", "V", "B", "B", "B", "V", "V", "V"], "cartesian_positions_angstrom": [[-4.762, 1.801, -12.735], [-7.73, 2.517, -12.712], [-1.84, 1.038, -12.698], [-2.827, 3.059, -12.231], [-5.769, 3.832, -12.202], [-7.479, -2.054, -12.198], [-6.772, 0.207, -11.616], [-3.892, -0.503, -11.625], [-2.176, 5.267, -11.581], [-6.147, 2.507, -11.189], [-3.195, 1.74, -11.157], [-0.341, 0.956, -11.084], [-6.017, -2.226, -10.465], [-1.312, 2.938, -10.476], [-4.147, 3.595, -10.497], [-7.815, 1.655, -10.063], [-4.999, 1.135, -10.04], [-2.199, 0.146, -10.025], [-7.538, -1.461, -8.525], [-2.49, 2.917, -8.511], [-2.529, -1.453, -8.506], [-5.043, -1.453, -8.508], [-5.003, 2.894, -8.483], [-6.286, -3.6, -8.449], [-1.256, 5.086, -8.456], [-6.31, 0.732, -8.446], [-3.747, 0.704, -8.427], [-1.223, 0.745, -8.387], [-3.751, 3.637, -8.02], [-1.243, 3.637, -8.016], [-6.293, -0.729, -8.014], [-6.273, 3.637, -8.013], [-3.785, -0.744, -7.996], [-2.505, 5.808, -7.995], [-7.539, -2.89, -7.98], [-2.499, 1.468, -7.98], [-5.019, 1.462, -7.949], [-7.541, 1.461, -7.954], [-3.768, 3.63, -6.426], [-1.251, 3.624, -6.428], [-6.294, -0.727, -6.428], [-7.541, -2.897, -6.412], [-6.281, 3.636, -6.424], [-3.777, -0.741, -6.418], [-2.521, 5.804, -6.411], [-2.512, 1.456, -6.409], [-5.033, 1.447, -6.4], [-7.556, 1.458, -6.401], [-2.511, 4.35, -5.921], [-7.552, -0.006, -5.919], [-2.515, -0.006, -5.918], [-6.284, -2.176, -5.906], [-3.769, 2.177, -5.916], [-5.033, -0.009, -5.913], [-1.252, 2.178, -5.907], [-7.555, -4.356, -5.915], [-6.292, 2.185, -5.914], [-5.027, 4.356, -5.913], [-6.289, -2.182, -4.358], [-1.258, 2.181, -4.363], [-5.036, -0.0, -4.365], [-3.777, 2.174, -4.368], [-2.517, -0.008, -4.37], [-7.553, -0.0, -4.372], [-2.51, 4.362, -4.369], [-8.815, 2.181, -4.37], [-6.288, 2.179, -4.366], [-5.032, 4.362, -4.366], [-5.031, -1.452, -3.854], [-6.296, 0.725, -3.856], [-2.512, -1.461, -3.855], [-3.772, 0.721, -3.856], [-5.03, 2.91, -3.857], [-1.26, 0.724, -3.855], [-2.52, 2.908, -3.857], [-6.292, -3.641, -3.855], [-7.552, -1.453, -3.855], [-1.253, 5.09, -3.855], [-5.036, -1.454, -2.313], [-6.294, 0.727, -2.313], [-2.518, -1.454, -2.313], [-3.777, 0.727, -2.313], [-5.036, 2.907, -2.313], [-1.259, 0.727, -2.313], [-2.518, 2.907, -2.313], [-6.294, -3.634, -2.313], [-7.553, -1.454, -2.313], [-1.259, 5.088, -2.313], [-3.777, -0.727, -1.799], [-5.036, 1.454, -1.799], [-1.259, -0.727, -1.799], [-2.518, 1.454, -1.799], [-3.777, 3.634, -1.799], [-7.553, -2.907, -1.799], [-1.259, 3.634, -1.799], [-5.036, -2.907, -1.799], [-6.294, -0.727, -1.799], [-7.553, 1.454, -1.799], [-3.777, -0.727, -0.257], [-5.036, 1.454, -0.257], [-1.259, -0.727, -0.257], [-2.518, 1.454, -0.257], [-3.777, 3.634, -0.257], [-7.553, -2.907, -0.257], [-1.259, 3.634, -0.257], [-5.036, -2.907, -0.257], [-6.294, -0.727, -0.257], [-7.553, 1.454, -0.257], [-2.518, 0.0, 0.257], [-3.777, 2.18, 0.257], [-7.553, -4.361, 0.257], [-1.259, 2.18, 0.257], [-2.518, 4.361, 0.257], [-6.294, -2.18, 0.257], [-7.553, 0.0, 0.257], [-3.777, -2.18, 0.257], [-5.036, 0.0, 0.257], [-6.294, 2.18, 0.257], [-2.518, 0.0, 1.799], [-3.777, 2.18, 1.799], [-7.553, -4.361, 1.799], [-1.259, 2.18, 1.799], [-2.518, 4.361, 1.799], [-6.294, -2.18, 1.799], [-7.553, 0.0, 1.799], [-3.777, -2.18, 1.799], [-5.036, 0.0, 1.799], [-6.294, 2.18, 1.799], [-1.259, 0.727, 2.313], [-2.518, 2.907, 2.313], [-6.294, -3.634, 2.313], [-7.553, -1.454, 2.313], [-1.259, 5.088, 2.313], [-5.036, -1.454, 2.313], [-6.294, 0.727, 2.313], [-2.518, -1.454, 2.313], [-3.777, 0.727, 2.313], [-5.036, 2.907, 2.313], [-1.261, 0.728, 3.856], [-2.513, 2.905, 3.856], [-6.29, -3.639, 3.852], [-7.549, -1.457, 3.855], [-1.265, 5.087, 3.857], [-5.036, -1.458, 3.854], [-6.296, 0.724, 3.854], [-2.518, -1.455, 3.857], [-3.777, 0.732, 3.856], [-5.029, 2.905, 3.855], [-6.292, -0.728, 4.372], [-7.553, -2.914, 4.363], [-1.254, 3.631, 4.37], [-2.521, 5.817, 4.371], [-7.555, 1.448, 4.365], [-3.769, 3.631, 4.373], [-5.039, 1.455, 4.369], [-3.775, -0.722, 4.367], [-6.291, 3.628, 4.364], [-2.52, 1.454, 4.377], [-7.555, -2.918, 5.908], [-6.292, -0.735, 5.912], [-5.04, 1.453, 5.915], [-3.768, -0.72, 5.912], [-3.776, 3.627, 5.926], [-5.033, -2.916, 5.904], [-2.51, 5.823, 5.92], [-1.258, 3.622, 5.92], [-7.548, 1.447, 5.914], [-2.525, 1.458, 5.93], [-5.033, 0.007, 6.406], [-3.777, -2.178, 6.406], [-6.294, -2.2, 6.401], [-7.545, -0.012, 6.41], [-2.512, 4.363, 6.405], [-1.262, 2.17, 6.434], [-2.506, 0.01, 6.436], [-6.3, 2.18, 6.425], [-8.8, 2.174, 6.431], [-3.793, 2.176, 6.456], [-5.052, 0.004, 7.948], [-3.785, -2.186, 7.949], [-6.3, -2.203, 7.958], [-2.522, 4.334, 7.966], [-2.498, -0.004, 8.004], [-7.552, -0.009, 7.982], [-1.264, 2.17, 8.022], [-8.809, 2.17, 8.028], [-6.314, 2.195, 8.013], [-3.8, 2.182, 8.067], [-5.08, -1.438, 8.378], [-7.544, -1.503, 8.445], [-2.508, -1.455, 8.432], [-1.234, 5.071, 8.453], [-6.281, 0.748, 8.466], [-1.244, 0.721, 8.52], [-2.53, 2.896, 8.512], [-6.307, -3.632, 8.523], [-5.082, 2.93, 8.527], [-3.779, 0.674, 8.533], [-3.978, -1.636, 10.014], [-3.772, 0.372, 10.067], [-7.0, -0.398, 10.092], [-2.416, 4.451, 10.078], [-7.659, -3.104, 10.524], [-6.08, 2.591, 10.58], [-3.011, 2.054, 10.782], [-5.796, -1.972, 11.185], [-1.132, 3.132, 11.252], [-4.092, 3.809, 11.354], [-2.251, -0.426, 11.602], [-5.098, 0.239, 11.624], [-8.111, 1.003, 11.674], [-6.171, -3.299, 12.292], [-1.513, 1.782, 12.32], [-4.498, 2.476, 12.364], [-7.142, -1.286, 12.79], [-4.24, -2.016, 12.803], [-2.522, 3.804, 12.845], [-0.439, 0.17, 13.475], [-3.369, 0.91, 13.49], [-6.325, 1.642, 13.486], [-2.373, -1.08, 13.889], [-5.309, -0.357, 13.896], [-8.234, 0.364, 13.912], [-1.34, 2.432, 14.546], [-4.293, 3.165, 14.556], [-5.975, -2.654, 14.539], [-2.001, 0.176, 15.14], [-4.948, 0.906, 15.141], [-7.881, 1.634, 15.146], [-2.267, 4.711, 15.56], [-3.943, -1.1, 15.56], [-6.877, -0.377, 15.559], [-7.718, -3.286, 16.327], [-3.103, 1.795, 16.323], [-6.043, 2.526, 16.327], [-4.099, 3.818, 16.735], [-5.776, -1.996, 16.733], [-1.165, 3.091, 16.732], [-2.183, -0.454, 17.348], [-5.122, 0.271, 17.349], [-8.06, 0.999, 17.353], [-1.528, 1.817, 17.974], [-4.467, 2.543, 17.972], [-6.143, -3.27, 17.97], [-2.526, 3.835, 18.378], [-4.203, -1.978, 18.378], [-7.141, -1.248, 18.378], [-0.426, 0.198, 19.139], [-3.368, 0.925, 19.143], [-6.302, 1.644, 19.142], [-2.367, -1.084, 19.557], [-5.3, -0.362, 19.562], [-8.238, 0.368, 19.561], [-1.338, 2.47, 20.161], [-4.277, 3.195, 20.164], [-5.949, -2.619, 20.156], [-2.003, 0.187, 20.79], [-4.938, 0.905, 20.8], [-7.874, 1.641, 20.793], [-2.256, 4.724, 21.228], [-3.932, -1.094, 21.223], [-6.874, -0.363, 21.231]]}}], "notes_on_the_results": {"notes": ["the search could add or remove atoms at the chemical potentials given, as if from a reservoir, and the interface energy includes what that gained; had the two crystals been their only source, with pure elements left over, the same cells would give 4.86 J/m², or less if those elements reacted in turn"]}, "run_times": ["structure search with the learned potential PET-MAD (262 atoms): 1,309 s on 16 vCPUs (Intel Xeon).", "r²SCAN relaxation in our DFT code (262 atoms): 786 s on 16 vCPUs (Intel Xeon).", "r²SCAN single point in our DFT code (262 atoms): 2,225 s on 16 vCPUs (Intel Xeon)."]}